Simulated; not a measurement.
{"formula": "MgZrV2O6", "space_group": "P1", "property": "effective masses", "method": {"name": "r²SCAN+U without spin–orbit coupling or phonons, as the bare bands' conductivity masses, averaged over each edge's carriers at 300 K", "program": "The DFT code and BoltzTraP2 26.3.1"}, "notes": ["A carrier's mass is the harmonic mean over directions.", "The distance to the next band is the least at one k-point, among the states within 0.1 eV of the edge.", "The moments are held in their order, which a real crystal may have lost at 300 K. Another order, even of nearly the same energy, can halve or double a heavy mass.", "Values are capped at 50 mₑ. A heavier mass is only rough, and the interpolation's noise can make it far too light.", "These masses can depend strongly on the U, and with the same U two codes differed by a quarter in one of our tests. Real carriers in such a crystal may hop as small polarons, which are left out.", "The remaining notes are on the crystal's structure and ground state.", "In our tests on oxides, the gap in r²SCAN with a U missed measured ones by 0.5 eV on average, and was about as often too wide as too narrow.", "r²SCAN+U can choose the wrong magnetic order, or give one to a crystal that really has none.", "With a U, an order of the d orbitals can distort a crystal far more than it really does."], "caution": "Some of these results are doubtful; see the notes after them.", "values": {"electron_mass_mₑ": 20, "electron_masses_by_direction_mₑ": {"at 14° from b": 12, "at 13° from the normal to the ab plane": 23, "at 23° from [110]": 48}, "electron_density_of_states_mass_mₑ": 16, "effective_density_of_conduction_states_at_300_K_per_cm3": 1.7e+21, "distance_to_the_next_conduction_band_of_its_spin_eV": 0.19, "hole_mass_mₑ": 14, "hole_masses_by_direction_mₑ": {"at 3° from [111]": 5.4, "at 7° from [1−11]": 36, "at 20° from [10−1]": "over 50"}, "hole_density_of_states_mass_mₑ": 19, "effective_density_of_valence_states_at_300_K_per_cm3": 2e+21, "distance_to_the_next_valence_band_of_its_spin_eV": 0.04}, "structure": {"cell": {"a": 5.148, "b": 5.184, "c": 5.496, "alpha": 91.14, "beta": 117.32, "gamma": 119.16}, "sites": [["Mg", "1a", 0, 0, 0], ["Zr", "1a", 0.0073, 0.5021, 0.508], ["V", "1a", 0.5829, 0.7987, 0.3733], ["V", "1a", 0.589, 0.2978, 0.8845], ["O", "1a", 0.0791, 0.4084, 0.167], ["O", "1a", 0.1013, 0.1907, 0.6771], ["O", "1a", 0.489, 0.9142, 0.6733], ["O", "1a", 0.4897, 0.0819, 0.1821], ["O", "1a", 0.7597, 0.5901, 0.6656], ["O", "1a", 0.7609, 0.6828, 0.1729]], "relaxed_in": "r²SCAN+U (U = 1 eV on V)", "starting_structure": "a calculated one from the Alexandria database"}, "ground_state": {"method": "r²SCAN+U", "program": "dft", "energy_above_hull_meV_per_atom": 75, "magnetic_order": "antiferromagnetic"}, "notes_on_the_results": {"notes": ["Holes: 5.44 mₑ at 3° from [111], 35.8 at 7° from [1−11] and 240 at 20° from [10−1], with a harmonic mean of 13.9. Their density-of-states mass, with all bands and valleys, is 18.6 mₑ. At the edge's own wavevector, the next band of its spin lies 0.19 eV lower. Among the states within 0.1 eV of the edge, that vertical distance falls to about 0.04 eV.", "The gap of these bands, 1.40 eV, is well under HSE06's, 2.88, but HSE06 can overstate the gaps of such compounds, so either may be the nearer.", "The magnetic cell is twice as large as the crystal's primitive cell. That folds the bands, so the next band can be the same one, brought from another wavevector.", "The remaining notes are on the crystal's structure and ground state.", "The crystal's relaxation began in space group R3 with 10 atoms in the primitive cell, and didn't keep that symmetry.", "Against the structure on which the magnetic orders were first compared, the lowest one's relaxation strains the crystal by up to 1.4% and shifts atoms by up to 0.05 Å."], "on_the_method": {"known_error": "We have no test on magnets or on bands as narrow as its electrons' and holes', whose masses depend strongly on the functional and the U, and whose real carriers often hop as small polarons."}}, "run_times": {"this_property": ["r²SCAN+U single point with band energies, 5 runs (20 atoms, 256 k-points, spin-polarised): from 42 s (bands at 2 k-points) to 1.9 min (bands at 320 k-points) on 16 vCPUs (AMD EPYC), summing to 6.8 min.", "BoltzTraP2, band interpolation and Boltzmann transport (20 atoms, 12 bands, 393 irreducible k-points): 5 s on 4 vCPUs (AMD EPYC).", "Together these used 1.8 vCPU-hours."]}}